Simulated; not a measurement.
{"formula": "La3SbN2", "space_group": "Pmmn", "property": "lattice thermal conductivity", "of": {"temperature_K": 600}, "method": {"name": "the phonons' Boltzmann equation with three-phonon, four-phonon and isotope scattering, and wave-like tunnelling between branches, on forces from r²SCAN", "program": "The DFT code, phono3py 4.13 and FourPhonon 1.3, with our own scripts for the force constants", "known_error": "In our test of r²SCAN near 300 K on 7 crystals with such strongly damped phonons, it was typically a factor of 1.4 from the measured value, and mostly too low."}, "notes": ["The crystal is taken as perfectly ordered, and any mixing of its elements on one kind of site, as in a solid solution, would usually lower the conductivity, and greatly if their masses differ widely.", "The conductivity is a mean over directions, for the perfect lattice as it is at 0 K, whether or not that survives to this temperature.", "The force constants were fitted to the forces in 118 randomly displaced supercells, without the long-range forces of Born charges, for which the crystal's gap in r²SCAN is too narrow.", "The strongest bonds set the cubic forces' share, which says little of a loosely held atom.", "The carriers' medians are weighted by the heat that each mode carries, and that of the free path needn't be the product of the other two. These medians follow whichever modes still carry the heat, so more scattering can raise them.", "Branches are counted from the lowest at each wavevector.", "The phonons' mesh has 715 wavevectors, and a listed mode's share of the heat is that of all its equivalent wavevectors together. The modes nearest Γ also stand for the longer waves that the mesh misses, so their shares, and those of the lowest frequencies, depend on the mesh.", "Tunnelling between branches is in the conductivity, and is left out of the shares of the heat and of the medians.", "An element's sites are numbered in the order in which the structure lists them.", "Wavevectors q are in the reciprocal axes of the conventional cell.", "The values leave out spin–orbit coupling."], "caution": "Some of these results are doubtful; see the notes after them.", "values": {"conductivity_W_per_m_K": 1.7, "conductivity_by_axis_W_per_m_K": {"a": 1.9, "b": 1.6, "c": 1.6}, "isotopically_pure_conductivity_W_per_m_K": 1.7, "conductivity_in_100_nm_grains_W_per_m_K": 1.5, "conductivity_by_axis_within_one_100_nm_grain_W_per_m_K": {"a": 1.7, "b": 1.4, "c": 1.4}, "frequency_below_which_heat_is_carried_in_100_nm_grains_cm-1": {"50%": 65, "90%": 275}, "percent_of_heat_by_the_lowest_three_branches_in_100_nm_grains": 38, "lattice_thermal_diffusivity_mm2_per_s": 1.0, "isochoric_heat_capacity_MJ_per_m3_K": 1.64, "heat_carriers": {"median_free_path_nm": 5.8, "median_speed_km_per_s": 1.8, "median_lifetime_ps": 3.6, "percent_of_heat_capacity_that_carries_half_the_heat": 4.6}, "frequency_below_which_heat_is_carried_cm-1": {"50%": 59, "90%": 184}, "percent_of_heat_by_frequency_cm-1": {"0 to 50": 42, "50 to 100": 38, "100 to 150": 8, "150 to 200": 3, "200 to 250": 0, "250 to 300": 1, "300 to 350": 2, "350 to 400": 2, "over 400": 4}, "percent_of_heat_by_branch": {"1": 14, "2": 14, "3": 15, "4": 4, "5": 8, "6": 4, "7 to 36": 40}, "modes_that_carry_the_most_heat": [{"branch": 3, "at": "q = (0, 1/5, 0)", "equivalent_wavevectors": 2, "frequency_cm-1": 24, "speed_km_per_s": 4.5, "lifetime_ps": 25, "percent_of_heat": 2.4}, {"branch": 3, "at": "q = (0, 1/5, 1/11)", "equivalent_wavevectors": 4, "frequency_cm-1": 30, "speed_km_per_s": 3.6, "lifetime_ps": 15, "percent_of_heat": 1.8}, {"branch": 3, "at": "q = (1/13, 1/5, 0)", "equivalent_wavevectors": 4, "frequency_cm-1": 32, "speed_km_per_s": 4.0, "lifetime_ps": 8.4, "percent_of_heat": 1.2}, {"branch": 1, "at": "q = (0, 1/5, 0)", "equivalent_wavevectors": 2, "frequency_cm-1": 10, "speed_km_per_s": 2.0, "lifetime_ps": 60, "percent_of_heat": 1.1}, {"branch": 3, "at": "q = (1/13, 1/5, 1/11)", "equivalent_wavevectors": 8, "frequency_cm-1": 39, "speed_km_per_s": 3.4, "lifetime_ps": 6.0, "percent_of_heat": 1.1}, {"branch": 2, "at": "q = (1/13, 1/5, 1/11)", "equivalent_wavevectors": 8, "frequency_cm-1": 24, "speed_km_per_s": 2.5, "lifetime_ps": 10, "percent_of_heat": 1.0}, {"branch": 3, "at": "q = (1/13, 0, 1/11)", "equivalent_wavevectors": 4, "frequency_cm-1": 35, "speed_km_per_s": 4.1, "lifetime_ps": 6.7, "percent_of_heat": 1.0}, {"branch": 3, "at": "q = (1/13, 0, 0)", "equivalent_wavevectors": 2, "frequency_cm-1": 22, "speed_km_per_s": 3.7, "lifetime_ps": 13, "percent_of_heat": 1.0}], "heat_capacity_weighted_anharmonic_linewidth_percent_of_frequency": 4.5, "cubic_forces_at_classical_thermal_displacements_percent_of_harmonic": 22, "four_phonon_percent_of_heat_carrying_phonons_scattering": 14, "tunnelling_percent_of_conductivity": 15}, "structure": {"origin_choice": 2, "cell": {"a": 4.385, "b": 12.608, "c": 5.341}, "sites": [["La", "2a", 0.25, 0.25, 0.2226], ["La", "4e", 0.25, 0.0258, 0.7498], ["Sb", "2b", 0.25, 0.75, 0.3077], ["N", "4e", 0.25, 0.0588, 0.1826]], "relaxed_in": "r²SCAN", "starting_structure": "a calculated one from the Alexandria database"}, "ground_state": {"method": "r²SCAN", "program": "dft", "energy_above_hull_meV_per_atom": 13, "magnetic_order": "none"}, "notes_on_the_results": {"notes": ["The conductivity would be 16% higher without four-phonon scattering, and 2% lower in the relaxation-time approximation.", "Our own correction for the longest sound waves, which phono3py's mesh samples poorly, gives 6% of the conductivity.", "The grains' walls are taken to scatter every phonon. The conductivity in grains includes 0.25 W/(m K) of tunnelling, which was calculated again with the walls' scattering added to the modes' widths. The values by axis within one grain include tunnelling.", "Tunnelling isn't calculated again for the mean values without four-phonon scattering and with one isotope of each element, but is held at 0.25 W/(m K).", "By the fitted force constants, the lowest optical mode at Γ is 47 cm⁻¹, moving the atoms mostly along a, with 95% of its kinetic energy on La (95% on La2); and the lowest mode of the waves that double the cell, at q = (0, 1/2, 0), is 26 cm⁻¹, moving the atoms mostly along c, with 68% of its kinetic energy on La (44% on La2 and 24% on La1) and 27% on Sb. Under 40 cm⁻¹ the fit can be off by tens of cm⁻¹, and can hide a weak instability. A mode can be low because its atoms are heavy, so these shares needn't show which atom is held most loosely.", "At 600 K its phonons are strongly damped. Heat then also shifts their frequencies, which is left out, and can change the value by a third or more.", "A separate calculation of its harmonic spectrum, by frozen waves, found no imaginary mode at its own wavevectors.", "The remaining notes are on the crystal's structure and ground state.", "In r²SCAN, a gap as narrow as this crystal's is often half the real one, or less."]}, "run_times": {"this_property": ["Drawing of randomly displaced supercells: 1 s on 4 vCPUs (AMD EPYC).", "r²SCAN single point, 122 runs: from 20 s (36 atoms, 24 k-points) to 1.8 min (60 atoms, 36 k-points) on 16 vCPUs (AMD EPYC), summing to 83 min.", "phono3py and FourPhonon, phonon Boltzmann transport with three-phonon scattering and randomly sampled four-phonon processes, after a fit of force constants to given forces (12 atoms, 715 three-phonon q-points): 3.2 min on 16 vCPUs (AMD EPYC).", "Together these used 23 vCPU-hours."]}}